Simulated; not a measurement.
{"formula": "C18H18ClFeN", "space_group": "P-1", "property": "relaxed structure and formation energy", "method": {"name": "r²SCAN+rVV10", "program": "dft", "known_error": "On molecular and organic crystals with hydrogen in our tests, none with a Hubbard U, it put 14 formation energies 0.1 eV per atom below their measured enthalpies, and made volumes 5% too small, on average. Its competing phases and elements may have used any of our builds. Put on one zero, their energies agreed within 0.13 meV per atom in nine of ten, but about one magnetic run in fifty ended in another state."}, "notes": ["The hull is built from a list of measured and predicted phases of these elements, in the same method. Most of those were relaxed by a learned potential and then loosely by DFT, which in a few left the potential's cell as it was.", "In our tests the cohesive energies of 22 transition metals missed by 0.4 eV per atom on average, and a compound carries its elements' errors in proportion.", "The formation energy leaves out zero-point energy, which matters with so much hydrogen.", "The cohesive energy is relative to free atoms, and not to free molecules.", "An organic compound can lie far above the hull and still keep, since its bonds change only over high barriers.", "The groups are judged by their atoms' distances, and leave out bonds to metals.", "A label such as H1 counts that element's sites, in the structure's order.", "The formation energy is relative to N₂ molecules, H₂ molecules, ferromagnetic bcc Fe, graphite and Cl₂ molecules.", "Our list of phases has no other structure of this formula, so none was compared.", "In a crystal of molecules, the gap in r²SCAN+rVV10 was typically 35 to 45% narrower than by G₀W₀ in our tests."], "values": {"formation_energy_eV_per_atom": -0.013, "energy_above_hull_meV_per_atom": 211, "cohesive_energy_eV_per_atom": 4.93, "band_gap_eV": 3.09, "gap_is_direct": false, "least_direct_gap_eV": 3.1, "density_g_per_cm3": 1.62, "volume_Å3_per_atom": 8.94, "magnetic_order": "none", "covalent_groups_of_non_metals_per_formula_unit": {"C13H13ClN": 1, "C5H5": 1}, "dimensions_of_bonding": 0, "is_polar": false, "nearest_neighbours_Å": {"H–C": 1.08, "N–C": 1.37, "C–C": 1.38, "C–Cl": 1.75, "Fe–C": 2.02}, "neighbours": {"N": "3 C (1 at 1.37, 1 at 1.45 and 1 at 1.46 Å)", "H1, H2, H3, H4, H5, H6, H7, H8, H9, H10, H11, H12, H13, H14, H15, H16, H17 and H18": "1 C at 1.08 to 1.10 Å", "Fe": "10 C (2 at 2.02, 5 at 2.03 and 3 at 2.04 Å)", "C1, C2, C3, C4, C5, C7, C9, C12 and C15": "1 H at 1.08 Å, 2 C at 1.42 to 1.43 Å (C–C–C 108°) and 1 Fe at 2.02 to 2.04 Å", "C6": "3 C (2 at 1.43 and 1 at 1.49 Å) and 1 Fe at 2.02 Å", "C8": "3 H (2 at 1.09 and 1 at 1.10 Å) and 1 N at 1.45 Å", "C10": "2 H at 1.09 and 1.10 Å (107° apart), 1 N at 1.46 Å and 1 C at 1.49 Å (N–C–C 114°)", "C11, C16, C17 and C18": "1 H at 1.08 to 1.09 Å and 2 C at 1.38 to 1.41 Å (C–C–C 117 to 122°)", "C13": "1 N at 1.37 Å and 2 C at 1.41 Å", "C14": "2 C at 1.38 and 1.39 Å (123° apart) and 1 Cl at 1.75 Å", "Cl": "1 C at 1.75 Å"}, "lowest_mixture_of_other_formulas": [{"formula": "CH4", "space_group": "I-43m", "share_of_atoms": 0.449, "formation_energy_eV_per_atom": -0.258, "structure_is_from": "the Materials Project"}, {"formula": "C", "share_of_atoms": 0.372}, {"formula": "NH4Cl", "space_group": "P-43m", "share_of_atoms": 0.154, "formation_energy_eV_per_atom": -0.706, "structure_is_from": "the Materials Project"}, {"formula": "Fe", "share_of_atoms": 0.026}], "energy_above_that_mixture_meV_per_atom": 211}, "structure": {"cell": {"a": 7.979, "b": 10.107, "c": 10.292, "alpha": 116.68, "beta": 90.22, "gamma": 107.57}, "sites": [["N", "2i", 0.2484, 0.323, 0.447], ["H", "2i", 0.0078, 0.7368, 0.9462], ["H", "2i", 0.0699, 0.4964, 0.8112], ["H", "2i", 0.0367, 0.7388, 0.4669], ["H", "2i", 0.0478, 0.3644, 0.3517], ["H", "2i", 0.0954, 0.0224, 0.6051], ["H", "2i", 0.1418, 0.2292, 0.2273], ["H", "2i", 0.196, 0.544, 0.0338], ["H", "2i", 0.2368, 0.2727, 0.8744], ["H", "2i", 0.2218, 0.6056, 0.5278], ["H", "2i", 0.2543, 0.1621, 0.5176], ["H", "2i", 0.2641, 0.4333, 0.3133], ["H", "2i", 0.2995, 0.9905, 0.1057], ["H", "2i", 0.3678, 0.9252, 0.4871], ["H", "2i", 0.4103, 0.1803, 0.4006], ["H", "2i", 0.4335, 0.3446, 0.6807], ["H", "2i", 0.467, 0.8076, 0.2178], ["H", "2i", 0.4676, 0.8177, 0.9776], ["H", "2i", 0.4755, 0.4304, 0.076], ["Fe", "2i", 0.12, 0.8085, 0.2352], ["C", "2i", 0.022, 0.8221, 0.0602], ["C", "2i", 0.0324, 0.0521, 0.7022], ["C", "2i", 0.0588, 0.5958, 0.2313], ["C", "2i", 0.1074, 0.1827, 0.845], ["C", "2i", 0.1151, 0.7206, 0.379], ["C", "2i", 0.1445, 0.0334, 0.2922], ["C", "2i", 0.1767, 0.9553, 0.1445], ["C", "2i", 0.1719, 0.3389, 0.3291], ["C", "2i", 0.1997, 0.6172, 0.1498], ["C", "2i", 0.2733, 0.1752, 0.4185], ["C", "2i", 0.2848, 0.5936, 0.613], ["C", "2i", 0.2908, 0.8196, 0.3891], ["C", "2i", 0.3109, 0.4511, 0.5833], ["C", "2i", 0.3412, 0.7202, 0.7534], ["C", "2i", 0.3432, 0.7562, 0.2472], ["C", "2i", 0.4004, 0.447, 0.6994], ["C", "2i", 0.425, 0.7162, 0.8694], ["C", "2i", 0.4542, 0.5766, 0.8381], ["Cl", "2i", 0.3026, 0.8926, 0.7847]], "relaxed_in": "r²SCAN+rVV10", "before_relaxation": {"source": "a measured one from the Crystallography Open Database", "space_group": "P-1", "cell": {"a": 8.243, "b": 10.25, "c": 10.655, "alpha": 116.64, "beta": 92.66, "gamma": 106.77}, "sites": [["N", "2i", 0.2332, 0.3219, 0.4533], ["H", "2i", 0.0008, 0.7569, 0.9675], ["H", "2i", 0.041, 0.484, 0.8147], ["H", "2i", 0.0541, 0.7326, 0.4465], ["H", "2i", 0.0776, 0.3747, 0.3503], ["H", "2i", 0.0809, 0.024, 0.6186], ["H", "2i", 0.146, 0.2458, 0.2471], ["H", "2i", 0.2037, 0.5634, 0.0552], ["H", "2i", 0.2174, 0.2556, 0.8712], ["H", "2i", 0.2243, 0.6011, 0.5477], ["H", "2i", 0.2663, 0.1643, 0.5039], ["H", "2i", 0.2685, 0.4204, 0.3284], ["H", "2i", 0.273, 0.9949, 0.1185], ["H", "2i", 0.3586, 0.9155, 0.4786], ["H", "2i", 0.384, 0.1915, 0.4005], ["H", "2i", 0.414, 0.3545, 0.6822], ["H", "2i", 0.4521, 0.8115, 0.2358], ["H", "2i", 0.4647, 0.7955, 0.9585], ["H", "2i", 0.4899, 0.4343, 0.0927], ["Fe", "2i", 0.1221, 0.8144, 0.2372], ["C", "2i", 0.018, 0.8311, 0.0694], ["C", "2i", 0.0268, 0.0485, 0.7025], ["C", "2i", 0.0702, 0.6022, 0.2281], ["C", "2i", 0.1022, 0.1762, 0.8417], ["C", "2i", 0.1224, 0.7213, 0.3719], ["C", "2i", 0.1417, 0.0376, 0.2949], ["C", "2i", 0.1684, 0.9621, 0.1526], ["C", "2i", 0.1766, 0.3424, 0.3348], ["C", "2i", 0.2047, 0.6284, 0.1565], ["C", "2i", 0.2685, 0.1794, 0.4203], ["C", "2i", 0.28, 0.5913, 0.6193], ["C", "2i", 0.2899, 0.8222, 0.3894], ["C", "2i", 0.3026, 0.4498, 0.5879], ["C", "2i", 0.3409, 0.7162, 0.7569], ["C", "2i", 0.3413, 0.7655, 0.2557], ["C", "2i", 0.3931, 0.445, 0.6996], ["C", "2i", 0.4259, 0.7104, 0.8667], ["C", "2i", 0.4515, 0.5727, 0.8351], ["Cl", "2i", 0.3056, 0.8875, 0.7893]]}}, "measured": ["Measured at an unlisted temperature: a = 8.243 Å, b = 10.250 Å, c = 10.655 Å, α = 116.64°, β = 92.66° and γ = 106.77° (Acta Crystallographica E, 2005; COD 2206607). The relaxed volume is 7.5% smaller. In the measured cell, the relaxed fractional coordinates put every atom but H within 0.15 Å of its measured place, and every H within 0.28 Å. A measured place of H is often rough, above all where it was found with X-rays, which hardly see H and put it too near the atom that it is bonded to."], "notes_on_the_results": {"notes": ["DFT reaches this structure both by itself and after a learned potential has taken the relaxation's first steps. No distortion of lower symmetry was looked for, except any that an order of spins or orbitals brings, so the crystal may be unstable against one.", "Its volume ends 7% smaller than in the measured structure from which it began. The calculation leaves out thermal and zero-point expansion.", "The strongest bonds, judged by their lengths, form separate FeC₁₈NH₁₈Cl groups, and the shortest contact between those is H–H at 2.12 Å. Between atoms other than H it is C–Cl at 3.36 Å.", "No moments survive from a start with parallel spins.", "The band gap is indirect, from the zone-boundary point k = (0.5, 0, −0.5) to a point near k = (0.4, 0.25, −0.25). At their nearest, the two edges' k-points lie 0.29 Å⁻¹ apart. The least direct gap lies at the zone-boundary point k = (0.5, 0, −0.5). Here k is in the reciprocal axes of the conventional cell."]}, "run_times": {"relaxation_and_ground_state": ["The learned potential PET-OMat, first guess at the structure, which DFT may not use (78 atoms): 59 s on 4 vCPUs (AMD EPYC).", "r²SCAN+rVV10 single point, 2 runs (78 atoms, 12 k-points, spin-polarised): 19 to 21 s each on 16 vCPUs (AMD EPYC).", "r²SCAN+rVV10 relaxation, 4 runs (78 atoms): from 13 s (18 k-points, 2 steps) to 35 s (12 k-points, 15 steps) on 16 vCPUs (AMD EPYC), summing to 92 s.", "r²SCAN+rVV10 single point with band energies, 3 runs (78 atoms, 18 k-points): from 20 s (bands at 52 k-points) to 23 s (bands at 30 k-points) on 16 vCPUs (AMD EPYC), summing to 66 s.", "Together these used 57 vCPU-minutes."]}}